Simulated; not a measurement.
{"formula": "AgCr(PO4)2", "space_group": "P-1", "property": "lattice thermal conductivity", "of": {"temperature_K": 300}, "method": {"name": "the phonons' Boltzmann equation with three-phonon, four-phonon and isotope scattering but none by electrons or spins, and wave-like tunnelling between branches, on forces from r²SCAN+U", "program": "The DFT code, phono3py 4.13 and FourPhonon 1.3, with our own scripts for the force constants", "known_error": "In our test of r²SCAN near 300 K on 44 crystals that are bonded in three dimensions, it lay typically 13% above single crystals' measured values and 50% above polycrystals', and one in ten was off by a factor of 2. None of those was a metal or a magnet, or held hydrogen."}, "notes": ["The crystal is taken as perfectly ordered, and any mixing of its elements on one kind of site, as in a solid solution, would usually lower the conductivity, and greatly if their masses differ widely.", "The conductivity is a mean over directions, for the perfect lattice as it is at 0 K, whether or not that survives to this temperature.", "The force constants were fitted to the forces in 142 randomly displaced supercells, without the long-range forces of Born charges, which need a gap.", "The forces are those of the ferrimagnetic state that was calculated, at 0 K. Heat that the spins carry is left out, and so is their scattering of phonons. That scattering would lower the lattice's part, above all where the spins are disordered.", "The strongest bonds set the cubic forces' share, which says little of a loosely held atom.", "The carriers' medians are weighted by the heat that each mode carries, and that of the free path needn't be the product of the other two. These medians follow whichever modes still carry the heat, so more scattering can raise them.", "The carriers' speed along a direction is only its part that way, and the figures that name no direction are of the mean.", "Branches are counted from the lowest at each wavevector.", "The phonons' mesh has 693 wavevectors, and a listed mode's share of the heat is that of all its equivalent wavevectors together. The modes nearest Γ also stand for the longer waves that the mesh misses, so their shares, and those of the lowest frequencies, depend on the mesh.", "Tunnelling between branches is in the conductivity, and is left out of the shares of the heat and of the medians.", "An element's sites are numbered in the order in which the structure lists them.", "The heat capacity and the diffusivity too are the vibrations' alone.", "The supercells' electrons are smeared by 0.2 eV, which weakens any anomaly that comes from the Fermi surface.", "Wavevectors q are in the reciprocal axes of the conventional cell.", "The remaining notes are on the crystal's structure and ground state.", "r²SCAN+U can choose the wrong magnetic order, or give one to a crystal that really has none.", "With a U, an order of the d orbitals can distort a crystal far more than it really does."], "caution": "Some of these results are doubtful; see the notes after them.", "values": {"conductivity_W_per_m_K": 6.0, "conductivity_by_axis_W_per_m_K": {"a": 5.1, "b": 7.4, "c": 4.9}, "principal_conductivities_W_per_m_K": [3.9, 5.1, 9.0], "isotopically_pure_conductivity_W_per_m_K": 6.0, "conductivity_in_100_nm_grains_W_per_m_K": 4.4, "conductivity_by_axis_within_one_100_nm_grain_W_per_m_K": {"a": 3.8, "b": 5.4, "c": 3.5}, "frequency_below_which_heat_is_carried_in_100_nm_grains_cm-1": {"50%": 95, "90%": 296}, "percent_of_heat_by_the_lowest_three_branches_in_100_nm_grains": 53, "lattice_thermal_diffusivity_mm2_per_s": 2.6, "isochoric_heat_capacity_MJ_per_m3_K": 2.26, "heat_carriers": {"median_free_path_nm": 19, "median_speed_km_per_s": 2.8, "median_lifetime_ps": 8.2, "percent_of_heat_capacity_that_carries_half_the_heat": 1.9}, "heat_carriers_along_the_best_direction": {"median_speed_km_per_s": 2.5, "median_lifetime_ps": 10, "percent_of_heat_capacity_that_carries_half_the_heat": 0.81}, "heat_carriers_along_the_worst_direction": {"median_speed_km_per_s": 1.6, "median_lifetime_ps": 7.1, "percent_of_heat_capacity_that_carries_half_the_heat": 1.3}, "frequency_below_which_heat_is_carried_cm-1": {"50%": 71, "90%": 265}, "percent_of_heat_by_frequency_cm-1": {"0 to 50": 27, "50 to 100": 37, "100 to 150": 12, "150 to 200": 7, "200 to 250": 5, "250 to 300": 4, "300 to 350": 3, "over 350": 4}, "percent_of_heat_by_branch": {"1": 17, "2": 20, "3": 27, "4": 7, "5": 5, "6": 4, "7 to 36": 20}, "modes_that_carry_the_most_heat": [{"branch": 3, "at": "q = (1/11, −1/9, 0)", "equivalent_wavevectors": 2, "frequency_cm-1": 53, "speed_km_per_s": 6.4, "lifetime_ps": 28, "percent_of_heat": 3.3}, {"branch": 3, "at": "q = (0, 1/9, 0)", "equivalent_wavevectors": 2, "frequency_cm-1": 59, "speed_km_per_s": 6.7, "lifetime_ps": 25, "percent_of_heat": 3.1}, {"branch": 2, "at": "q = (1/11, 0, 0)", "equivalent_wavevectors": 2, "frequency_cm-1": 24, "speed_km_per_s": 3.3, "lifetime_ps": 76, "percent_of_heat": 2.2}, {"branch": 3, "at": "q = (0, 0, 1/7)", "equivalent_wavevectors": 2, "frequency_cm-1": 36, "speed_km_per_s": 6.0, "lifetime_ps": 23, "percent_of_heat": 1.9}, {"branch": 1, "at": "q = (1/11, 0, 0)", "equivalent_wavevectors": 2, "frequency_cm-1": 22, "speed_km_per_s": 2.9, "lifetime_ps": 72, "percent_of_heat": 1.6}, {"branch": 2, "at": "q = (−1/11, 1/9, 1/7)", "equivalent_wavevectors": 2, "frequency_cm-1": 39, "speed_km_per_s": 3.4, "lifetime_ps": 54, "percent_of_heat": 1.4}, {"branch": 1, "at": "q = (0, 0, 1/7)", "equivalent_wavevectors": 2, "frequency_cm-1": 21, "speed_km_per_s": 3.4, "lifetime_ps": 48, "percent_of_heat": 1.2}, {"branch": 3, "at": "q = (1/11, 0, 0)", "equivalent_wavevectors": 2, "frequency_cm-1": 32, "speed_km_per_s": 3.7, "lifetime_ps": 34, "percent_of_heat": 1.2}], "heat_capacity_weighted_anharmonic_linewidth_percent_of_frequency": 1.6, "cubic_forces_at_classical_thermal_displacements_percent_of_harmonic": 15, "four_phonon_percent_of_heat_carrying_phonons_scattering": 10, "tunnelling_percent_of_conductivity": 5}, "structure": {"cell": {"a": 4.661, "b": 4.883, "c": 7.49, "alpha": 93.66, "beta": 98.76, "gamma": 118.18}, "sites": [["Ag", "1a", 0, 0, 0], ["Cr", "1b", 0, 0, 0.5], ["P", "2i", 0.217, 0.5823, 0.288], ["O", "2i", 0.0341, 0.7089, 0.6439], ["O", "2i", 0.0795, 0.8175, 0.2777], ["O", "2i", 0.27, 0.4856, 0.1049], ["O", "2i", 0.4516, 0.2506, 0.5703]], "relaxed_in": "r²SCAN+U (U = 1 eV on Cr)", "starting_structure": "a calculated one from the Alexandria database"}, "ground_state": {"method": "r²SCAN+U", "program": "dft", "energy_above_hull_meV_per_atom": 78, "magnetic_order": "ferrimagnetic"}, "notes_on_the_results": {"notes": ["The direction of the lowest principal value lies 33° from the normal to a and b.", "In r²SCAN+U the crystal has no gap, or one of under 0.1 eV. Heat that electrons carry, which is most of a good metal's, is left out, and so is their scattering of phonons. In our test, InAs, InSb and black phosphorus, whose calculated gaps are under 0.1 eV, came within 13% of their measured conductivities. Cu, TiC and θ-TaN came within 15% of the lattice's part in published calculations that have that scattering, but W was 4 times as high. Al was about 2 to 3.5 times as high as published even without it. TiN, HfN, TaC and NbC, which were checked for their high values, were 4 to 9 times as high as published lattice parts.", "The conductivity would be 12% higher without four-phonon scattering, and 1% lower in the relaxation-time approximation.", "Our own correction for the longest sound waves, which phono3py's mesh samples poorly, gives 12% of the conductivity.", "The grains' walls are taken to scatter every phonon. The conductivity in grains includes 0.28 W/(m K) of tunnelling, which was calculated again with the walls' scattering added to the modes' widths. The values by axis within one grain include tunnelling.", "Tunnelling isn't calculated again for the mean values without four-phonon scattering and with one isotope of each element, but is held at 0.27 W/(m K).", "By the fitted force constants, the lowest optical mode at Γ is 83 cm⁻¹, moving the atoms mostly along a, with 65% of its kinetic energy on Ag, 17% on O and 10% on Cr; and the lowest mode of the waves that double the cell, at q = (0, 1/2, 0), is 32 cm⁻¹, with 69% of its kinetic energy on Ag and 23% on O (14% on O3). Under 40 cm⁻¹ the fit can be off by tens of cm⁻¹, and can hide a weak instability. A mode can be low because its atoms are heavy, so these shares needn't show which atom is held most loosely.", "A separate calculation of its harmonic spectrum, by frozen waves, found no imaginary mode at its own wavevectors.", "The remaining notes are on the crystal's structure and ground state.", "The crystal's relaxation moved far from the starting structure.", "The crystal's relaxation began in space group R-3 with 12 atoms in the primitive cell, and didn't keep that symmetry.", "The crystal comes out as a metal with its U, which suits insulators: a U favours moments, and an order of charges or orbitals that would open a gap can be missed."]}, "run_times": {"this_property": ["Drawing of randomly displaced supercells: 2 s on 4 vCPUs (AMD EPYC).", "r²SCAN+U single point, 146 runs (spin-polarised): from 24 s (36 atoms, 3×3×3 k-mesh) to 2.2 min (60 atoms, 70 k-points) on 16 vCPUs, summing to 2.4 h.", "phono3py and FourPhonon, phonon Boltzmann transport with three-phonon scattering and randomly sampled four-phonon processes, after a fit of force constants to given forces (12 atoms, 693 three-phonon q-points): 7.1 min on 16 vCPUs (Intel Xeon).", "Together these used 40 vCPU-hours."]}}